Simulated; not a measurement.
{"formula": "NiRhCuGe", "space_group": "F-43m", "property": "Bader charges", "method": {"name": "r²SCAN, with Bader's analysis of the density", "program": "our DFT code", "known_error": "In our tests on over 100 crystals, our DFT code's and VASP's mean charges of an element differed by 0.01 e in the median, and by about 0.3 e at most, in perchlorates, where our DFT code's match a calculation with all the electrons."}, "notes": ["A Bader charge is not an oxidation state: in a salt it's usually smaller, and in an alloy it also counts how the atoms share the space.", "Our own script averages the atoms' charges, and gives any maximum of the density on a bond between two like atoms of a non-metal or metalloid to those atoms.", "Electrons between the atoms, as in an electride, count as an atom's unless the density has a maximum there."], "values": {"mean_charges_e": {"Ni": 0.02, "Rh": -0.51, "Cu": 0.19, "Ge": 0.31}, "mean_basin_volumes_Å3": {"Ni": 11.1, "Rh": 15.3, "Cu": 10.3, "Ge": 12.6}}, "structure": {"cell": {"a": 5.82}, "sites": [["Ni", "4a", 0, 0, 0], ["Rh", "4b", 0.5, 0.5, 0.5], ["Cu", "4c", 0.25, 0.25, 0.25], ["Ge", "4d", 0.75, 0.75, 0.75]], "relaxed_in": "r²SCAN", "starting_structure": "a calculated one from the Alexandria database"}, "ground_state": {"method": "r²SCAN", "program": "our DFT code", "energy_above_hull_meV_per_atom": 79, "magnetic_order": "none"}, "run_times": {"this_property": ["Our DFT code, r²SCAN single point with Bader charges (4 atoms, 16×16×16 k-mesh): 31 s on 4 vCPUs (Intel Xeon)."]}}